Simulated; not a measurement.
{"formula": "Mn3PtS8", "space_group": "R-3m", "property": "magnetic ordering temperature, exchange couplings and magnons", "method": {"name": "r²SCAN+rVV10 fit to collinear orders' energies, with a classical Monte Carlo", "program": "The DFT code and UppASD 6.0.2", "known_error": "On insulators in our tests, it came within a quarter of the measured ordering temperature for 8 of 17, and was mostly too high."}, "notes": ["These values belong to the calculated collinear order, which may well not be the real one, and another order would have others.", "The couplings are from the energies of collinear orders, with the relaxed crystal held. 14 runs were made, in cells of up to 24 atoms. The k-meshes have 48 to 100 points. The order's distortion, which is averaged out of the structure, is left out of these runs too. It lowers the calculated order, so the model can understate that order's stability and its ordering temperature.", "The model leaves out anisotropy, which can hold a collinear order against a small gain.", "The Curie–Weiss temperature is much rougher than an ordering temperature, and can have the wrong sign where couplings compete.", "A coupling's neighbours are the number of such pairs that an atom of its first site has, on average.", "With the same couplings, quantum spins S would have mean-field and Curie–Weiss temperatures (S + 1)/S times as large as these classical ones.", "For Cr, Mn, Fe and Ni, r²SCAN's couplings are about 1.2 to 2.2 times too strong (judging by Alaei et al., arXiv:2504.15764). Classical spins order too low, which partly hides that in the temperature.", "The values leave out spin–orbit coupling.", "The remaining notes are on the crystal's structure and ground state.", "A non-collinear magnetic order, of which none was calculated, may be lower.", "Without a U, the gap in r²SCAN+rVV10 of a compound with moments on an open d shell can be several times too narrow.", "r²SCAN+rVV10 can choose the wrong magnetic order, or give one to a crystal that really has none."], "caution": "Some of these results are doubtful; see the notes after them.", "values": {"neel_temperature_K": null, "mean_field_temperature_K": null, "curie_weiss_temperature_K": 44, "model_keeps_the_order": false, "magnon_bandwidth_meV": null, "mean_spins_with_what_they_induce_μB": {"Mn": 3.0}, "chief_couplings": [{"pair": "Mn–Mn", "distance_Å": 3.38, "neighbours": 4, "spins": "33% opposed", "J_meV": 10.6}, {"pair": "Mn–Mn", "distance_Å": 5.86, "neighbours": 4, "spins": "67% opposed", "J_meV": -0.46}, {"pair": "Mn–Mn", "distance_Å": 6.06, "neighbours": 4, "spins": "33% opposed", "J_meV": 0.48}, {"pair": "Mn–Mn", "distance_Å": 6.76, "neighbours": 2, "spins": "67% opposed", "J_meV": -4.7}, {"pair": "Mn–Mn", "distance_Å": 6.76, "neighbours": 4, "spins": "67% opposed", "J_meV": -4.4}, {"pair": "Mn–Mn", "distance_Å": 6.94, "neighbours": 4, "spins": "33% opposed", "J_meV": -0.9}]}, "structure": {"cell": {"a": 6.764, "c": 17.201}, "sites": [["Mn", "9d", 0.5, 0, 0.5], ["Pt", "3b", 0, 0, 0.5], ["S", "6c", 0, 0, 0.2426], ["S", "18h", 0.1641, 0.8359, 0.0902]], "relaxed_in": "r²SCAN+rVV10", "starting_structure": "a calculated one from the Alexandria database"}, "ground_state": {"method": "r²SCAN+rVV10", "program": "dft", "energy_above_hull_meV_per_atom": 23, "magnetic_order": "antiferromagnetic"}, "notes_on_the_results": {"notes": ["They are fitted to E = −Σ J e·e over pairs of unit vectors, so a positive J favours parallel spins. There are 7 couplings, out to 6.9 Å, which take in those of longer bonds. Of the couplings, 1 is too small to tell from none, and taken as none. The fit misses the energies by 0.57 meV per spin, where those energies span 34 meV per spin. So large a misfit could hide weak couplings that matter, so the results are rough.", "All of one atom's couplings add up to: Mn +23.1 meV. In such a sum each counts as positive where it favours this order. In the model, parallel spins lie 5.8 meV per spin above this order, with the structure held.", "Cooled in UppASD, the model ends in a spiral or canted state, 4.3 meV per spin below this order. That gain is 27.2% of the cooled state's energy. In that state the Mn–Mn pairs at 3.38 Å that are opposed in this order have a mean cosine of +0.48, and the Mn–Mn pairs at 3.38 Å that are parallel in this order have a mean cosine of +0.53.", "In a classical Monte Carlo (UppASD) the cooled state orders at 25 K, against 125 K in mean field. Since that state isn't the collinear order that was calculated, neither of its temperatures is given as a value. In one direction its order has next to no stiffness, since its layers or chains are hardly coupled or since couplings cancel, and a lone layer or chain of such spins never quite orders. So the Monte Carlo's figure is only an estimate: the temperature at which the order spreads across the finite sample that was simulated, or across one of its layers. Whether and where the real crystal orders would depend on its anisotropy and on quantum fluctuations, which are left out.", "The remaining notes are on the crystal's structure and ground state.", "The crystal's relaxation began in space group C2/m with 12 atoms in the primitive cell, and ended within 0.03 Å of the higher symmetry of space group R-3m.", "In its magnetic order, a distortion strains the crystal by up to 0.2% and shifts atoms by up to 0.01 Å, which is averaged out in the structure that is given."]}, "run_times": {"this_property": ["r²SCAN+rVV10 single point, 14 runs (spin-polarised): from 11 s (12 atoms, 100 k-points) to 38 s (24 atoms, 60 k-points) on 16 vCPUs (AMD EPYC), summing to 4.7 min.", "UppASD, classical Heisenberg Monte Carlo temperature scan with the model's ground state (6 spins and 66 couplings per cell, supercells of some thousands of spins): 22 s on 16 vCPUs (AMD EPYC).", "Together these used 81 vCPU-minutes."]}}